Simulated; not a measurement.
{"formula": "Sc2GeO5", "space_group": "C2/c", "property": "Seebeck coefficient against doping and temperature", "of": {"carriers": "electrons"}, "method": {"name": "Boltzmann equation at a constant relaxation time, on HSE06's bands with spin–orbit coupling, as our own script fitted them to its levels and r²SCAN's", "program": "The DFT code and BoltzTraP2 26.3.1", "known_error": "In our only tests with gaps over 1 eV in r²SCAN, on three oxides and TiCoSb, whose gaps reach 2.2 eV, it fell short of all 14 measured coefficients, typically by a third. Our checks add no k-points between the lines that a note describes, so a value can occasionally be off by several times what they show, above all where many bands cross near an edge, as in a supercell."}, "notes": ["Each mass is that of one parabolic band with as many electrons and the same conductivity or Seebeck coefficient.", "The values without an axis are for grains of all orientations side by side. In so low a symmetry the axes are the conductivity's principal ones, which are found anew at each doping and temperature.", "While one sign of carrier conducts, the coefficient depends on how the relaxation time changes with energy, and not on its length. The second set of values has scattering in proportion to the density of states, which in doped crystals missed measurements by more, nearly always falling short, and sometimes had the wrong sign.", "Doping only moves the Fermi level in the static crystal's bands, which is crude at 10²¹ per cm³. Phonon drag and polarons are left out, and whether the crystal can be so doped or so heated isn't calculated.", "The remaining notes are on the crystal's structure and ground state.", "A crystal with this formula and space group has been made, but this one began from another, predicted structure, and needn't have the same arrangement of atoms.", "The gap in r²SCAN is typically 20 to 30% too narrow, by our tests."], "values": {"net_doping_per_cm3": [1e+18, 1e+19, 1e+20, 1e+21], "seebeck_coefficient_microvolt_per_K": {"300 K": [-430, -240, -97, -15], "600 K": [-534, -339, -160, -47], "900 K": [-607, -410, -223, -86]}, "seebeck_coefficient_with_scattering_by_density_of_states_microvolt_per_K": {"300 K": [-379, -190, -78, 102], "600 K": [-484, -290, -122, 47], "900 K": [-553, -356, -170, 1]}, "seebeck_coefficient_by_axis_microvolt_per_K": {"best conducting": {"300 K": [-428, -238, -99, -25], "600 K": [-536, -341, -164, -57], "900 K": [-612, -415, -229, -93]}, "second": {"300 K": [-432, -241, -97, -13], "600 K": [-533, -337, -156, -43], "900 K": [-603, -406, -218, -81]}, "third": {"300 K": [-431, -240, -95, 5], "600 K": [-533, -337, -157, -33], "900 K": [-605, -408, -220, -79]}}, "conductivity_over_relaxation_time_1e18_per_ohm_m_s": {"300 K": [0.045, 0.44, 4.3, 18], "600 K": [0.041, 0.41, 3.9, 16], "900 K": [0.029, 0.28, 2.6, 13]}, "conductivity_over_relaxation_time_by_axis_1e18_per_ohm_m_s": {"best conducting": {"300 K": [0.055, 0.54, 5.2, 26], "600 K": [0.05, 0.5, 4.8, 22], "900 K": [0.036, 0.35, 3.2, 17]}, "second": {"300 K": [0.045, 0.44, 4.4, 16], "600 K": [0.042, 0.41, 3.9, 15], "900 K": [0.029, 0.28, 2.6, 12]}, "third": {"300 K": [0.034, 0.34, 3.3, 12], "600 K": [0.031, 0.31, 2.9, 11], "900 K": [0.022, 0.22, 1.9, 8.9]}}, "fermi_level_above_the_conduction_band_bottom_eV": {"300 K": [-0.06, 0.0, 0.12, 0.34], "600 K": [-0.19, -0.07, 0.09, 0.29], "900 K": [-0.36, -0.18, 0.01, 0.24]}, "conductivity_mass_in_electron_masses": {"300 K": [0.63, 0.64, 0.66, 1.6], "600 K": [0.69, 0.69, 0.73, 1.8], "900 K": [0.98, 0.99, 1.1, 2.2]}, "seebeck_mass_in_electron_masses": {"300 K": [0.61, 0.62, 0.75, 0.5], "600 K": [0.69, 0.69, 0.72, 0.79], "900 K": [0.81, 0.81, 0.84, 1.0]}, "highest_power_factor_over_relaxation_time_1e10_W_per_m_K2_s": {"300 K": 4.1, "600 K": 9.9, "900 K": 14}, "doping_at_that_power_factor_per_cm3": {"300 K": 1e+20, "600 K": 1e+20, "900 K": 2e+20}, "seebeck_coefficient_at_that_power_factor_microvolt_per_K": {"300 K": -91, "600 K": -149, "900 K": -169}, "with_a_coefficient_of_at_least_100_microvolt_per_K": {"highest_power_factor_over_relaxation_time_1e10_W_per_m_K2_s": {"300 K": 4.0}, "doping_at_that_power_factor_per_cm3": {"300 K": 9e+19}, "seebeck_coefficient_at_that_power_factor_microvolt_per_K": {"300 K": -101}}, "gap_of_these_bands_eV": 6.11}, "structure": {"cell": {"a": 13.959, "b": 6.533, "c": 10.139, "beta": 120.41}, "sites": [["Sc", "8f", 0.0476, 0.2521, -0.0041], ["Sc", "8f", 0.1384, 0.3808, 0.3477], ["Ge", "8f", 0.1824, 0.1022, 0.8117], ["O", "8f", 0.0108, 0.4025, 0.3894], ["O", "8f", 0.0748, 0.0344, 0.6302], ["O", "8f", 0.131, 0.3058, 0.8701], ["O", "8f", 0.1981, 0.3346, 0.1933], ["O", "8f", 0.2028, 0.0902, 0.4412]], "relaxed_in": "r²SCAN", "starting_structure": "a calculated one from the Alexandria database"}, "ground_state": {"method": "r²SCAN", "program": "dft", "energy_above_hull_meV_per_atom": 44, "magnetic_order": "none"}, "notes_on_the_results": {"notes": ["The bands are r²SCAN's, corrected by a fit to HSE06's own levels at 48 k-points. Near the edges the fit misses a point that is left out of it by about 7 meV, on average.", "The bands have a gap of 6.11 eV, against a gap of 5.04 eV in r²SCAN with spin–orbit coupling.", "Within 0.3 eV of their bottom, the conduction bands have minima at Γ (one valley).", "The sums count the calculated bands' states within 1.2 eV of the band edges, with BoltzTraP2's limit on the Fermi function's argument (fd._FD_XMAX) set to 60. For the second set, our script finds the mean squared velocity at each energy in bins of 0.005 meV, on up to eight randomly shifted k-meshes.", "BoltzTraP2 interpolated the bands from 613 k-points that symmetry leaves distinct, and misses further points near the edges by about 1 meV. The crystal's lattice planes lie up to 8.7 Å apart, so each k-point near a band edge was put on a line of 12 across the zone, at right angles to those planes. As a check, the sums were repeated with lines of half as many, and with a Fourier series that is smoother from one line to the next, each time with other random shifts. That changes the given tables of Seebeck coefficients and conductivities by 3% or less, with a coefficient's size taken as at least 86 μV/K and at most 500.", "The highest power factor is sought among the dopings of 10¹⁷ to 10²¹ per cm³ that give the coefficient the carriers' own sign, and leave the Fermi level within 0.5 eV of the gap. At 300 K its coefficient is under 100 μV/K in size, so the carriers' own conduction of heat would leave a poor thermoelectric.", "The remaining notes are on the crystal's structure and ground state.", "The crystal lies 44 meV per atom above another structure of this formula, one from the Materials Project in space group C2/c too but with its atoms arranged differently."]}, "run_times": {"this_property": ["r²SCAN+SOC single point with band energies, 6 runs (32 atoms, 30 k-points): from 26 s (bands at 6 k-points) to 2.3 min (bands at 44 k-points) on 16 vCPUs (Intel Xeon), summing to 9.0 min.", "Gaussian-process model of a hybrid's correction to the bands, 4 runs: 1 to 3 s each on 4 vCPUs (AMD EPYC), summing to 9 s.", "HSE06+SOC single point with band energies, 7 runs (32 atoms, 12 k-points, bands at 6 k-points, light settings): 3.1 to 5.0 min each on 32 vCPUs (Intel Xeon), summing to 26 min.", "r²SCAN+SOC single point with band energies, 9 runs (32 atoms, 30 k-points): from 70 s to 8.0 min (both of those: bands at 51 k-points) on 16 vCPUs (Intel Xeon), summing to 28 min.", "BoltzTraP2, band interpolation and Boltzmann transport, 3 runs (32 atoms, 31 bands): from 37 s (613 irreducible k-points) to 43 s (424 irreducible k-points) on 4 vCPUs (AMD EPYC), summing to 2.0 min.", "BoltzTraP2, band interpolation and search for valleys (32 atoms, 31 bands, 163 irreducible k-points): 3 s on 4 vCPUs (AMD EPYC).", "Together these used 24 vCPU-hours."]}}